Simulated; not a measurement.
{"formula": "Sb2O3", "space_group": "P2_12_12_1", "property": "Mössbauer parameters", "of": {"nucleus": "121Sb"}, "method": {"name": "r²SCAN", "program": "dft", "known_error": "In our tests its isomer shifts missed 16 measured ones by 0.5 mm/s on average, and its quadrupole couplings missed 83 measured ones of various elements, three of them Sb's, by 10% in the median."}, "notes": ["The parameters are for atoms at rest. Velocities are for the γ ray of 37.13 keV. The coupling is eQVzz, for the ground level's tabulated quadrupole moment Q of −543 mb (Stone, IAEA, INDC(NDS)-0833, 2021). A site's number counts its element's sites in the structure's order.", "The isomer shift is against InSb, from the density at the nucleus by a straight line that is fitted to the measured shifts of 16 sites. In our tests that line put InSb itself at +0.47 mm/s, and not at zero. How well it ranks similar crystals hasn't been tested.", "Spin–orbit coupling is left out, which can move the gradients at and beside Sb. In our tests it moved some heavy elements' by next to nothing, and Bi's in Bi₂Se₃ by over half.", "The remaining notes are on the crystal's structure and ground state.", "The measured crystal that matches it was made under high pressure, and may be only metastable at normal pressure.", "A real form can lie above another if it is made at high pressure or temperature. DFT can also misrank two forms, as r²SCAN puts rutile above anatase, and hcp Co above bcc.", "The gap in r²SCAN is typically 20 to 30% too narrow, by our tests."], "caution": "The crystal's structure or ground state is in some doubt; see the notes after the results.", "values": {"sites": {"Sb1": {"isomer_shift_mm_per_s": -4.04, "quadrupole_coupling_mm_per_s": 15.6, "Vzz_1e21_V_per_m2": -35.6, "asymmetry": 0.18, "Vzz_axis": "at 53° to its shortest bond (to O)"}, "Sb2": {"isomer_shift_mm_per_s": -3.47, "quadrupole_coupling_mm_per_s": 15.63, "Vzz_1e21_V_per_m2": -35.7, "asymmetry": 0.12, "Vzz_axis": "at 56° to its shortest bond (to O)"}, "Sb3": {"isomer_shift_mm_per_s": -3.51, "quadrupole_coupling_mm_per_s": 16.75, "Vzz_1e21_V_per_m2": -38.2, "asymmetry": 0.02, "Vzz_axis": "at 51° to its shortest bond (to O)"}, "Sb4": {"isomer_shift_mm_per_s": -3.53, "quadrupole_coupling_mm_per_s": 15.83, "Vzz_1e21_V_per_m2": -36.1, "asymmetry": 0.17, "Vzz_axis": "at 51° to its shortest bond (to O)"}}, "mean_isomer_shift_mm_per_s": -3.64}, "structure": {"cell": {"a": 7.611, "b": 7.719, "c": 11.809}, "sites": [["Sb", "4a", 0.0078, 0.012, 0.243], ["Sb", "4a", 0.0377, 0.566, 0.7617], ["Sb", "4a", 0.222, 0.2905, 0.485], ["Sb", "4a", 0.2312, 0.2421, 0.0168], ["O", "4a", 0.0146, 0.3598, 0.3922], ["O", "4a", 0.0654, 0.6848, 0.614], ["O", "4a", 0.0612, 0.2188, 0.1432], ["O", "4a", 0.1358, 0.7649, 0.8504], ["O", "4a", 0.1556, 0.4831, 0.9905], ["O", "4a", 0.2555, 0.4275, 0.7474]], "relaxed_in": "r²SCAN", "starting_structure": "a measured one from the Crystallography Open Database"}, "ground_state": {"method": "r²SCAN", "program": "dft", "energy_above_hull_meV_per_atom": 33, "magnetic_order": "none"}, "notes_on_the_results": {"notes": ["By Löwdin's projections, Sb2's valence shell holds 1.69 s and 1.91 p electrons, of which the p orbital along the axis of Vzz holds 0.88 electrons, and the two across it 0.52 each on average; Sb3's valence shell holds 1.69 s and 1.91 p electrons, of which the p orbital along the axis of Vzz holds 0.87 electrons, and the two across it 0.52 each on average; Sb4's valence shell holds 1.69 s and 1.90 p electrons, of which the p orbital along the axis of Vzz holds 0.86 electrons, and the two across it 0.52 each on average. These counts move charge from anions to cations, so they compare only between sites with like neighbours, and to about 0.03 electron. In our tests such counts followed large changes of a gradient, but not always those of about 10%. In a few test crystals an s electron was worth about −19 mm/s of shift, and a p electron +1.", "The remaining notes are on the crystal's structure and ground state.", "Its volume ends 5% larger than in the measured structure from which it began, which is beyond the usual error.", "The crystal lies 33 meV per atom above another structure of this formula, a measured one (COD 9007609) in space group Fd-3m, made of separate Sb₄O₆ molecules."]}, "run_times": {"this_property": ["r²SCAN single point with electric field gradients (40 atoms, 72 k-points): 35 s on 16 vCPUs (AMD EPYC).", "r²SCAN single point (40 atoms, 72 k-points): 66 s on 16 vCPUs (AMD EPYC).", "Together these used 27 vCPU-minutes."]}}